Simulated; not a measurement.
{"material": "amorphous P₂Ti₂O₉ on 4H-SiC", "family": "amorphous insulators on GaN and silicon carbide", "design": {"channel": "4H-SiC", "host": "P", "guest": "Ti", "share": 0.5, "nitrogen": 0}, "what": "one cell of amorphous P₂Ti₂O₉", "formula": "Ti16O72P16", "method": "Quenched from the melt with the learned potential PET-MAD, which also gave the vibrations, and relaxed with its cell in r²SCAN (our DFT code). The gap with vibrations is from one snapshot, so its difference from the gap at rest is noisy. A gap is at Γ. It passes over one filled level for every 20 anions, and up to as many empty ones that are spread over fewer than ten atoms. The optical permittivity is from r²SCAN in VASP.", "check_against_measurements": {"summary": "Barriers for holes were compared with 18 photoemission values from three groups, mostly of simple oxides on GaN. A change of insulator within one group's values was 0.63 eV off, against 1.03 eV for predicting no change, but among the metal oxides alone it was hardly better than predicting no change. Barriers for electrons failed the same check (1.6 eV off, no better than no change), and oxynitrides, the interface's own dipole and the other properties are unchecked.", "properties": {"barrier for holes": {"bar": "missed, with an error in a change of 0.63 eV, where 0.5 was allowed and predicting no change gives 1.03", "least_change_taken_as_resolved": "0.65 eV"}}, "failed": {"barrier for electrons": "an error in a change of 1.63 eV, against a bar of 0.50 and 1.60 for predicting no change"}}, "known_limit": "Against 12 measured cases on GaN and SiC, ten of this method's conduction edges were within about 0.8 eV, as often high as low. MgO's was about 3 eV too low, and that of an oxide of Al and Ti 1.5 eV too high. So a change in the barrier for electrons between insulators was no better than predicting none.", "caveats": ["By our own rule, a cell is partly crystallised if its cations' strongest Bragg peak is over half a perfect crystal's. Glassy ones have 0.15 to 0.4 of it, and some lie between.", "The hybrid's gaps of these glasses can miss those of real films by about 2 eV either way. Silica's is 9.9 eV against a measured 8.9 (Afanas'ev and Stesmans, 2000), and MgO's barriers on GaN are 2.3 eV for holes and 0.1 for electrons, against a measured 1.2 and 2.8 (Supardan and colleagues, 2019)."], "quench_ps": 14.4, "partly_crystallised": false, "density_g_cm3": 2.376, "optical_permittivity_zz": 2.897, "gap_ev": {"r2scan": 3.437, "hse06": 4.736, "dielectric_dependent_pbe0": 6.482, "dielectric_dependent_pbe0_with_vibrations": 6.367}, "cations": {"P": {"anions_around": 4.0, "median_bond_angstrom": 1.532}, "Ti": {"anions_around": 5.188, "median_bond_angstrom": 1.928}}, "largest_force_left_ev_angstrom": 0.057, "structure_from_learned_potential": {"lattice_angstrom": [[11.91, 0.0, 0.0], [0.0, 11.91, 0.0], [0.0, 0.0, 11.91]], "sites_fractional": [["O", 0.0176, 0.0208, 0.2775], ["P", 0.487, 0.4578, 0.2714], ["Ti", 0.2526, 0.7521, 0.8552], ["P", 0.157, 0.3655, 0.9191], ["O", 0.4888, 0.5985, 0.0197], ["O", 0.798, 0.3515, 0.3171], ["O", 0.5773, 0.3742, 0.2369], ["P", 0.8932, 0.0555, 0.2646], ["P", 0.2957, 0.0916, 0.3999], ["O", 0.8317, 0.0039, 0.9708], ["O", 0.5572, 0.5654, 0.3007], ["O", 0.4179, 0.426, 0.378], ["P", 0.4224, 0.6785, 0.5665], ["Ti", 0.6597, 0.9364, 0.2079], ["O", 0.975, 0.5931, 0.8127], ["O", 0.15, 0.4852, 0.8625], ["O", 0.8597, 0.1223, 0.3685], ["O", 0.5703, 0.5398, 0.8411], ["Ti", 0.1281, 0.1337, 0.2726], ["O", 0.6935, 0.0647, 0.5422], ["Ti", 0.7862, 0.1521, 0.0204], ["P", 0.1673, 0.9971, 0.7741], ["O", 0.4051, 0.7207, 0.2183], ["O", 0.4959, 0.9684, 0.7103], ["O", 0.5047, 0.6212, 0.6559], ["O", 0.4986, 0.7156, 0.4708], ["O", 0.1891, 0.4239, 0.2944], ["O", 0.1574, 0.8697, 0.7853], ["O", 0.257, 0.0372, 0.2872], ["P", 0.7645, 0.894, 0.9569], ["O", 0.7957, 0.3832, 0.7792], ["O", 0.2057, 0.1866, 0.4061], ["Ti", 0.5597, 0.0787, 0.4414], ["O", 0.2963, 0.7169, 0.0028], ["O", 0.8128, 0.5562, 0.2187], ["O", 0.8032, 0.2526, 0.5278], ["O", 0.051, 0.5663, 0.4921], ["P", 0.5666, 0.5056, 0.9753], ["O", 0.992, 0.3592, 0.5016], ["O", 0.0974, 0.7411, 0.9385], ["O", 0.015, 0.2536, 0.2835], ["O", 0.9483, 0.1956, 0.9756], ["Ti", 0.0055, 0.2598, 0.1145], ["O", 0.4531, 0.1637, 0.0764], ["O", 0.6273, 0.8066, 0.28], ["O", 0.1515, 0.0603, 0.8889], ["P", 0.0676, 0.4543, 0.54], ["O", 0.9181, 0.4072, 0.1366], ["O", 0.132, 0.1786, 0.1272], ["P", 0.4942, 0.6363, 0.7902], ["O", 0.4145, 0.1383, 0.3938], ["O", 0.0862, 0.3699, 0.0239], ["Ti", 0.2771, 0.4853, 0.4224], ["O", 0.3644, 0.7819, 0.6149], ["O", 0.4948, 0.0077, 0.9499], ["O", 0.6762, 0.5032, 0.0377], ["O", 0.8192, 0.9549, 0.2422], ["O", 0.2181, 0.6132, 0.3399], ["O", 0.8504, 0.8009, 0.9255], ["P", 0.5206, 0.0556, 0.0654], ["O", 0.0623, 0.0512, 0.7157], ["O", 0.7076, 0.8617, 0.0677], ["O", 0.4022, 0.4834, 0.1804], ["O", 0.8945, 0.193, 0.757], ["O", 0.735, 0.2084, 0.8898], ["Ti", 0.418, 0.2666, 0.9532], ["Ti", 0.3805, 0.9441, 0.6092], ["Ti", 0.3557, 0.6304, 0.1037], ["Ti", 0.5155, 0.9012, 0.8384], ["O", 0.5538, 0.7439, 0.8165], ["O", 0.7415, 0.2842, 0.0998], ["P", 0.9245, 0.5328, 0.1647], ["O", 0.167, 0.6441, 0.7349], ["O", 0.2814, 0.0093, 0.4976], ["P", 0.1593, 0.5407, 0.2491], ["O", 0.8861, 0.1341, 0.1593], ["P", 0.7849, 0.2612, 0.7796], ["O", 0.4867, 0.9587, 0.5013], ["O", 0.365, 0.8482, 0.8485], ["O", 0.0589, 0.4602, 0.6767], ["P", 0.6978, 0.1907, 0.5653], ["O", 0.1934, 0.4115, 0.5265], ["O", 0.9485, 0.6056, 0.063], ["Ti", 0.5189, 0.7137, 0.3152], ["O", 0.2014, 0.5719, 0.1338], ["O", 0.5906, 0.2304, 0.5056], ["O", 0.6501, 0.0802, 0.0786], ["O", 0.2769, 0.0231, 0.7131], ["O", 0.6782, 0.9091, 0.864], ["O", 0.629, 0.0422, 0.3157], ["Ti", 0.8941, 0.2778, 0.3992], ["O", 0.5144, 0.3905, 0.9732], ["O", 0.5042, 0.9655, 0.1547], ["O", 0.6911, 0.2132, 0.6951], ["Ti", 0.965, 0.6947, 0.9346], ["Ti", 0.0249, 0.1537, 0.8381], ["P", 0.0874, 0.5527, 0.7654], ["O", 0.3712, 0.6267, 0.8153], ["O", 0.3409, 0.5889, 0.5289], ["O", 0.4396, 0.212, 0.8323], ["O", 0.0265, 0.5548, 0.2497], ["O", 0.1117, 0.2832, 0.8311], ["O", 0.2781, 0.3475, 0.9481], ["Ti", 0.7305, 0.4022, 0.1824]]}, "structure_after_r2scan": {"lattice_angstrom": [[11.529, 0.493, -0.278], [0.493, 12.221, -0.298], [-0.278, -0.298, 12.004]], "sites_fractional": [["O", 0.0395, 0.0277, 0.2673], ["P", 0.491, 0.4575, 0.2655], ["Ti", 0.2316, 0.7458, 0.8615], ["P", 0.1511, 0.357, 0.9173], ["O", 0.4721, 0.5953, 0.0146], ["O", 0.8034, 0.3616, 0.3134], ["O", 0.5811, 0.3667, 0.2262], ["P", 0.9075, 0.0598, 0.2499], ["P", 0.3211, 0.0889, 0.3893], ["O", 0.8259, 0.9938, 0.9682], ["O", 0.5696, 0.5561, 0.2915], ["O", 0.425, 0.4405, 0.371], ["P", 0.4311, 0.6826, 0.5631], ["Ti", 0.6801, 0.9208, 0.234], ["O", 0.9588, 0.5798, 0.8011], ["O", 0.1432, 0.4726, 0.861], ["O", 0.8659, 0.1322, 0.3502], ["O", 0.5747, 0.5501, 0.8444], ["Ti", 0.1473, 0.1335, 0.2545], ["O", 0.7241, 0.0933, 0.5805], ["Ti", 0.7792, 0.1467, 0.0026], ["P", 0.1339, 0.9748, 0.7655], ["O", 0.406, 0.7173, 0.2215], ["O", 0.4493, 0.9807, 0.7455], ["O", 0.5142, 0.6301, 0.6607], ["O", 0.5085, 0.7047, 0.4687], ["O", 0.195, 0.4308, 0.2889], ["O", 0.1206, 0.8563, 0.7923], ["O", 0.2827, 0.0313, 0.2765], ["P", 0.7484, 0.8965, 0.9619], ["O", 0.7842, 0.397, 0.84], ["O", 0.2303, 0.191, 0.3851], ["Ti", 0.5889, 0.066, 0.4762], ["O", 0.2761, 0.7158, 0.0082], ["O", 0.8011, 0.5615, 0.2175], ["O", 0.8186, 0.2648, 0.5211], ["O", 0.1037, 0.5443, 0.4815], ["P", 0.5599, 0.5057, 0.9687], ["O", 0.0146, 0.3586, 0.4864], ["O", 0.0709, 0.7257, 0.9365], ["O", 0.02, 0.2514, 0.2701], ["O", 0.9447, 0.1853, 0.9634], ["Ti", 0.9986, 0.2588, 0.1056], ["O", 0.4398, 0.1766, 0.0966], ["O", 0.639, 0.7869, 0.2731], ["O", 0.1541, 0.0526, 0.8702], ["P", 0.0998, 0.4362, 0.5354], ["O", 0.9158, 0.4108, 0.1385], ["O", 0.1364, 0.1782, 0.1122], ["P", 0.4928, 0.647, 0.7924], ["O", 0.4461, 0.1177, 0.3936], ["O", 0.0675, 0.3627, 0.0102], ["Ti", 0.2739, 0.4943, 0.4275], ["O", 0.3726, 0.791, 0.6074], ["O", 0.4607, 0.9903, 0.9994], ["O", 0.6693, 0.4992, 0.0423], ["O", 0.8408, 0.9583, 0.234], ["O", 0.2194, 0.6184, 0.3311], ["O", 0.8232, 0.7919, 0.9217], ["P", 0.5182, 0.0705, 0.0815], ["O", 0.0162, 0.0347, 0.7233], ["O", 0.7045, 0.8749, 0.0768], ["O", 0.4021, 0.4846, 0.1719], ["O", 0.8962, 0.2276, 0.7491], ["O", 0.7313, 0.2017, 0.8675], ["Ti", 0.4257, 0.2725, 0.9707], ["Ti", 0.3748, 0.9485, 0.6123], ["Ti", 0.3439, 0.6296, 0.1077], ["Ti", 0.479, 0.9054, 0.8652], ["O", 0.542, 0.7526, 0.8305], ["O", 0.7546, 0.2857, 0.0875], ["P", 0.9143, 0.5361, 0.1624], ["O", 0.1562, 0.6311, 0.743], ["O", 0.2969, 0.0194, 0.487], ["P", 0.1592, 0.5441, 0.2431], ["O", 0.893, 0.1272, 0.1428], ["P", 0.7806, 0.2858, 0.7905], ["O", 0.5117, 0.9695, 0.5455], ["O", 0.335, 0.8468, 0.8653], ["O", 0.0673, 0.456, 0.6639], ["P", 0.7134, 0.2177, 0.5664], ["O", 0.2293, 0.3901, 0.5287], ["O", 0.9286, 0.5973, 0.0576], ["Ti", 0.5313, 0.7037, 0.3129], ["O", 0.1913, 0.5685, 0.1269], ["O", 0.6025, 0.2323, 0.4929], ["O", 0.635, 0.1048, 0.0415], ["O", 0.2264, 0.9787, 0.6799], ["O", 0.6471, 0.921, 0.8795], ["O", 0.6675, 0.9873, 0.3721], ["Ti", 0.9027, 0.2804, 0.3899], ["O", 0.5137, 0.3948, 0.9472], ["O", 0.5468, 0.0126, 0.1909], ["O", 0.6925, 0.2819, 0.6827], ["Ti", 0.9398, 0.6784, 0.9299], ["Ti", 0.0214, 0.1567, 0.8324], ["P", 0.0811, 0.5426, 0.7643], ["O", 0.3659, 0.637, 0.8075], ["O", 0.3456, 0.5987, 0.5289], ["O", 0.4407, 0.1924, 0.8615], ["O", 0.0208, 0.563, 0.2459], ["O", 0.1216, 0.2721, 0.8252], ["O", 0.2745, 0.3452, 0.9638], ["Ti", 0.7313, 0.4043, 0.1726]]}, "run_times": ["r²SCAN and HSE06 on the channel's crystal in our DFT code (8 atoms): 8 s on 16 vCPUs (Intel Xeon).", "melt, quench and vibrations of the glass with PET-MAD, 6 runs (104 atoms): 1,196 to 1,385 s each on 4 vCPUs (Intel Xeon).", "r²SCAN relaxation of the glass in our DFT code, 6 runs (104 atoms): 151 to 1,055 s each on 16 vCPUs (AMD EPYC, Intel Xeon).", "levels of the glass in our DFT code, once with HSE06 and twice with dielectric-dependent PBE0, 6 runs (104 atoms): 420 to 605 s each on 16 vCPUs (AMD EPYC, Intel Xeon).", "melt and quench of the insulator on the channel with PET-MAD, 10 runs (284 atoms): 857 to 1,917 s each on 16 vCPUs (AMD EPYC, Intel Xeon).", "r²SCAN relaxation of the stack in our DFT code, 10 runs (380 atoms): 222 to 725 s each on 16 vCPUs (AMD EPYC, Intel Xeon)."]}